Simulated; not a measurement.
{"material": "amorphous SiO₂/largely crystalline HfO₂ with an oxide layer of 50% Rb and 50% Tb", "family": "dipole layers between amorphous silica and largely crystalline hafnia", "design": {"dopant": "Rb", "codopant": "Tb", "share": 50}, "added_cations_1e14_per_cm2": {"Rb": 3.63, "Tb": 3.63}, "method": "Learned potentials made this structure. NEP89 quenched the two films, and PET-MAD relaxed them, and then, with every mass set to 25 u, melted the middle of the stack at 5000 K, held it at 3200 K for 4.5 ps, cooled it to 1400 K in 9 ps and then to 100 K, and relaxed it. r²SCAN in our DFT code at 500 eV (PAW, Γ point, dipole correction) then relaxed it for up to 12 steps, towards 0.12 eV/Å. Atoms tagged 0 stayed where the potentials put them, and those tagged 2 moved as one body. The undoped stacks' and crystalline oxides' values were calculated beforehand in our DFT code, with the same PAW files. A threshold shift is the vacuum step of a blank, which is the same stack with a layer of HfO₂, less this stack's. The learned potential is poor for open 4f shells, so it melted Y in place of Tb, and only the DFT relaxation tells the two apart. There Tb is trivalent, with its 4f electrons held in the core, so their levels are left out of the gap.", "check_against_measurements": "This method missed its check: for six elements, differences between mean shifts were 0.32 V off, where 0.25 was allowed and predicting no change gives 0.44. That supports a large change's direction, and not its size. The other quantities are unchecked. No measured shift was compared for Rb. No measured shift was compared for Tb.", "limits": "There is no silicon channel, gate metal or fixed charge, and the layer was put at the interface by hand. The potentials have no explicit long-range electrostatics. PET-MAD's energies favour large dipoles more than r²SCAN's do, so it probably exaggerates differences between layers. The slab's free faces can set its gap. The melt's height is fixed by an assumed volume for each oxide, which the added thickness mostly repeats.", "note": "This is one small glass. Its step scatters from glass to glass by 0.6 to 1.2 V, depending on the layer, so only the mean of many is a prediction. A state's shares are as our DFT code divides it among the atoms, and another division would give other shares.", "caution": "Some of these results are doubtful; see the notes after them.", "zero_of_the_shifts": "The blank only adds HfO₂ to HfO₂, which should shift nothing, yet its vacuum step lies 0.26 ± 0.05 V from that of the stack with no layer, for an unknown cause. So the zero of these shifts is unsure by about that much, and those from the blank were mostly more negative than the measured ones.", "threshold_shift_of_all_cells_V": {"mean": -1.155, "standard_error": 0.095, "cells": 125, "mean_from_the_stack_with_no_layer": -0.887}, "r2SCAN": {"vacuum_step_hafnia_less_silica_eV": -0.522, "slab_gap_eV": 3.951, "highest_filled_state_shares": {"O": 0.96, "Si": 0.0, "Hf": 0.04, "Rb": 0.0, "Tb": 0.0}, "lowest_empty_state_shares": {"O": 0.53, "Si": 0.02, "Hf": 0.16, "Rb": 0.16, "Tb": 0.14}, "threshold_shift_V": -1.067, "largest_force_left_eV_per_angstrom": 0.108, "dopants": {"Rb": {"effective_coordination_number": 5.23, "oxygen_bond_angstrom": 2.907, "share_of_its_oxygens_on_Si": 0.67, "share_of_its_oxygens_on_Hf": 0.44}, "Tb": {"effective_coordination_number": 4.97, "oxygen_bond_angstrom": 2.258, "share_of_its_oxygens_on_Si": 0.26, "share_of_its_oxygens_on_Hf": 0.79}}, "Si_O_Si_bridges": 44, "oxygens_on_one_Si": 8, "O_O_bonds": 0}, "structure_from_the_learned_potentials": {"cell_angstrom": [10.5, 10.5, 29.0], "elements": "O Si O O Si O O O O O O O Si Si O O Si Si O O Si O O O O O O Si Si O Si Si O Si Si Si O Si O O O Si Si O O O O O Si Si O O Si Si O O O O O O Si O O O O Si O O O O Si O O O O Hf O O Hf O O O O O O O Hf O O O O O O Hf O O O O Hf O O O Hf Hf O O Hf Hf O O O O O O O O Hf O Hf O Hf Hf O Hf O Hf O Hf O Hf Hf O Hf O O Hf O Hf Hf O O Hf O Hf Rb O Tb O Rb O Rb O Tb O O Rb O O Tb Tb", "tags": "1110101000100111000001001001111110110001010111110001001000010100101100101222221122111122212121221122121111222111111212221222212121112121222112111111111111111111", "positions_angstrom": [[2.59, 5.305, 10.064], [1.764, 8.01, 11.821], [0.021, 1.594, 10.396], [10.174, 3.996, 5.08], [5.033, 2.859, 14.926], [6.128, 1.006, 5.558], [5.64, 1.223, 10.063], [4.032, 7.667, 8.181], [0.287, 7.834, 7.396], [8.171, 8.088, 7.746], [5.107, 0.071, 12.393], [9.475, 1.37, 5.471], [5.433, 10.312, 6.452], [3.177, 3.938, 9.368], [9.803, 8.626, 9.736], [8.946, 10.451, 11.533], [9.619, 8.668, 8.146], [2.504, 10.096, 6.714], [2.319, 4.42, 5.458], [2.261, 8.677, 5.912], [0.765, 8.012, 5.852], [6.96, 6.874, 9.861], [1.303, 0.606, 6.341], [10.314, 9.224, 5.241], [8.396, 7.888, 11.856], [5.412, 8.695, 6.135], [7.575, 3.194, 5.382], [2.07, 5.14, 11.596], [5.378, 10.321, 10.854], [4.148, 3.378, 10.616], [6.855, 7.826, 11.193], [8.927, 1.425, 10.785], [10.144, 4.129, 9.665], [4.936, 7.294, 6.877], [3.888, 3.181, 12.275], [0.679, 3.032, 10.243], [6.409, 2.52, 7.684], [6.594, 1.3, 8.746], [6.242, 6.45, 7.324], [1.973, 2.848, 9.301], [8.523, 5.543, 8.304], [9.493, 8.961, 11.281], [10.264, 0.127, 6.125], [8.087, 1.315, 9.378], [1.094, 3.826, 11.624], [5.801, 7.282, 12.246], [5.21, 3.158, 13.267], [6.664, 9.343, 10.658], [9.132, 2.937, 5.788], [0.816, 5.0, 5.712], [6.099, 10.469, 7.935], [2.175, 8.025, 10.243], [6.217, 2.586, 6.059], [9.75, 4.507, 8.178], [0.388, 8.838, 12.105], [9.269, 3.171, 7.393], [0.504, 5.069, 7.31], [4.152, 6.164, 6.001], [0.719, 6.55, 5.148], [4.184, 9.492, 10.195], [3.755, 4.588, 6.231], [3.274, 4.73, 12.623], [2.544, 9.824, 8.306], [3.454, 4.271, 7.795], [2.872, 8.476, 12.886], [7.463, 6.754, 8.317], [2.946, 1.971, 12.747], [8.527, 2.524, 11.831], [3.888, 0.28, 6.311], [4.923, 3.544, 5.733], [3.242, 8.685, 9.207], [9.679, 10.195, 7.588], [7.753, 6.835, 17.356], [2.742, 2.466, 21.9], [0.016, 2.458, 22.095], [4.146, 7.707, 22.39], [2.774, 0.709, 23.851], [8.026, 0.71, 23.851], [9.839, 4.208, 17.352], [1.429, 8.266, 18.763], [0.01, 5.954, 22.099], [8.02, 4.209, 23.866], [3.271, 3.177, 18.346], [4.721, 9.027, 15.112], [2.888, 6.663, 16.023], [9.202, 0.771, 20.136], [9.393, 4.205, 22.39], [2.77, 4.206, 23.86], [0.335, 0.703, 23.91], [9.323, 2.285, 17.947], [2.733, 5.952, 21.903], [2.279, 10.003, 16.193], [7.983, 5.952, 21.905], [8.296, 6.429, 19.159], [7.993, 2.468, 21.904], [0.016, 9.453, 22.091], [6.787, 2.025, 19.0], [4.415, 1.08, 17.683], [1.484, 2.457, 23.482], [8.023, 7.705, 23.856], [4.044, 7.706, 20.321], [5.581, 7.712, 23.92], [5.39, 10.237, 16.585], [6.882, 5.177, 16.437], [2.862, 5.924, 18.727], [10.263, 5.91, 18.262], [4.146, 4.209, 22.39], [6.735, 2.46, 23.487], [5.262, 9.457, 22.098], [6.185, 6.141, 14.926], [4.541, 0.528, 20.276], [8.848, 4.657, 15.777], [1.426, 0.55, 19.091], [4.772, 4.156, 20.285], [9.669, 7.693, 20.222], [0.331, 7.706, 23.915], [3.054, 4.75, 17.019], [5.586, 0.709, 23.912], [9.398, 7.703, 22.387], [5.579, 4.209, 23.919], [8.159, 0.506, 17.9], [4.152, 0.71, 22.386], [2.771, 7.705, 23.857], [6.73, 5.958, 23.49], [5.267, 2.461, 22.097], [8.487, 2.748, 19.818], [5.259, 5.96, 22.104], [5.348, 9.162, 19.792], [2.74, 9.456, 21.902], [4.793, 5.961, 19.488], [2.654, 8.316, 17.175], [6.45, 7.23, 19.702], [1.482, 9.453, 23.482], [9.595, 9.696, 17.886], [7.992, 9.456, 21.903], [4.814, 2.272, 19.331], [0.328, 4.204, 23.916], [9.403, 0.705, 22.385], [6.733, 9.457, 23.484], [4.4, 8.817, 17.946], [9.637, 4.282, 20.314], [1.479, 5.953, 23.486], [6.627, 9.855, 18.455], [0.142, 9.704, 19.556], [7.327, 0.981, 13.615], [7.886, 4.494, 18.514], [4.522, 7.109, 14.058], [1.346, 6.453, 12.144], [0.219, 2.987, 13.973], [5.115, 5.276, 17.601], [9.122, 8.052, 15.454], [7.313, 0.221, 16.164], [3.5, 10.497, 13.736], [4.798, 1.232, 15.082], [1.209, 3.705, 16.762], [7.45, 4.852, 12.487], [6.369, 3.308, 15.675], [3.734, 3.66, 15.462], [2.211, 1.474, 17.421], [1.084, 6.357, 19.939]]}, "structure_after_r2SCAN": {"cell_angstrom": [10.5, 10.5, 29.0], "elements": "O Si O O Si O O O O O O O Si Si O O Si Si O O Si O O O O O O Si Si O Si Si O Si Si Si O Si O O O Si Si O O O O O Si Si O O Si Si O O O O O O Si O O O O Si O O O O Si O O O O Hf O O Hf O O O O O O O Hf O O O O O O Hf O O O O Hf O O O Hf Hf O O Hf Hf O O O O O O O O Hf O Hf O Hf Hf O Hf O Hf O Hf O Hf Hf O Hf O O Hf O Hf Hf O O Hf O Hf Rb O Tb O Rb O Rb O Tb O O Rb O O Tb Tb", "tags": "1110101000100111000001001001111110110001010111110001001000010100101100101222221122111122212121221122121111222111111212221222212121112121222112111111111111111111", "positions_angstrom": [[2.56, 5.304, 10.048], [1.778, 8.001, 11.808], [0.063, 1.572, 10.317], [10.174, 3.996, 5.08], [5.203, 2.923, 14.749], [6.128, 1.006, 5.558], [5.65, 1.234, 10.062], [4.032, 7.667, 8.181], [0.287, 7.834, 7.396], [8.171, 8.088, 7.746], [5.158, 0.02, 12.362], [9.475, 1.37, 5.471], [5.433, 10.312, 6.452], [3.181, 3.954, 9.354], [9.821, 8.6, 9.729], [8.999, 10.463, 11.487], [9.619, 8.668, 8.146], [2.504, 10.096, 6.714], [2.319, 4.42, 5.458], [2.261, 8.677, 5.912], [0.765, 8.012, 5.852], [6.987, 6.868, 9.853], [1.303, 0.606, 6.341], [10.314, 9.224, 5.241], [8.392, 7.923, 11.847], [5.412, 8.695, 6.135], [7.575, 3.194, 5.382], [2.07, 5.128, 11.588], [5.397, 10.311, 10.822], [4.207, 3.419, 10.538], [6.871, 7.861, 11.143], [8.975, 1.418, 10.707], [10.168, 4.128, 9.656], [4.936, 7.294, 6.877], [3.957, 3.218, 12.188], [0.701, 3.026, 10.229], [6.409, 2.52, 7.684], [6.594, 1.3, 8.746], [6.242, 6.45, 7.324], [1.999, 2.846, 9.297], [8.523, 5.543, 8.304], [9.511, 8.962, 11.263], [10.264, 0.127, 6.125], [8.101, 1.292, 9.331], [1.103, 3.808, 11.623], [5.777, 7.325, 12.137], [5.328, 3.198, 13.09], [6.702, 9.366, 10.57], [9.132, 2.937, 5.788], [0.816, 5.0, 5.712], [6.099, 10.469, 7.935], [2.174, 8.023, 10.23], [6.217, 2.586, 6.059], [9.75, 4.507, 8.178], [0.394, 8.82, 12.101], [9.269, 3.171, 7.393], [0.504, 5.069, 7.31], [4.152, 6.164, 6.001], [0.719, 6.55, 5.148], [4.201, 9.491, 10.166], [3.755, 4.588, 6.231], [3.318, 4.744, 12.561], [2.544, 9.824, 8.306], [3.454, 4.271, 7.795], [2.886, 8.491, 12.849], [7.463, 6.754, 8.317], [3.018, 2.009, 12.669], [8.595, 2.548, 11.723], [3.888, 0.28, 6.311], [4.923, 3.544, 5.733], [3.243, 8.683, 9.202], [9.679, 10.195, 7.588], [7.931, 6.912, 17.126], [2.899, 2.572, 21.627], [0.173, 2.564, 21.821], [4.303, 7.813, 22.117], [2.931, 0.815, 23.578], [8.183, 0.816, 23.578], [10.01, 4.3, 17.089], [1.596, 8.362, 18.486], [0.167, 6.06, 21.826], [8.177, 4.314, 23.592], [3.423, 3.304, 18.134], [4.795, 9.076, 15.027], [3.016, 6.77, 15.826], [9.377, 0.858, 19.869], [9.55, 4.31, 22.117], [2.927, 4.312, 23.587], [0.492, 0.809, 23.636], [9.514, 2.366, 17.674], [2.89, 6.058, 21.63], [2.395, 10.15, 15.925], [8.14, 6.058, 21.631], [8.483, 6.496, 18.923], [8.15, 2.574, 21.631], [0.173, 9.558, 21.818], [6.954, 2.13, 18.755], [4.556, 1.209, 17.453], [1.64, 2.563, 23.209], [8.18, 7.811, 23.582], [4.218, 7.816, 20.061], [5.738, 7.818, 23.647], [5.562, 10.347, 16.405], [7.051, 5.257, 16.219], [3.053, 6.036, 18.49], [10.437, 5.997, 17.992], [4.303, 4.314, 22.116], [6.892, 2.566, 23.214], [5.419, 9.563, 21.825], [6.374, 6.231, 14.718], [4.713, 0.629, 20.019], [9.024, 4.757, 15.522], [1.602, 0.637, 18.872], [4.961, 4.263, 20.028], [9.837, 7.798, 19.95], [0.488, 7.812, 23.642], [3.202, 4.852, 16.806], [5.743, 0.814, 23.639], [9.555, 7.809, 22.114], [5.736, 4.314, 23.645], [8.342, 0.589, 17.655], [4.309, 0.816, 22.113], [2.928, 7.811, 23.584], [6.887, 6.064, 23.217], [5.424, 2.567, 21.824], [8.657, 2.841, 19.542], [5.416, 6.066, 21.83], [5.524, 9.262, 19.566], [2.897, 9.562, 21.628], [4.973, 6.069, 19.245], [2.823, 8.463, 16.921], [6.633, 7.325, 19.434], [1.639, 9.559, 23.209], [9.781, 9.79, 17.622], [8.149, 9.562, 21.629], [4.983, 2.374, 19.093], [0.485, 4.31, 23.643], [9.56, 0.811, 22.111], [6.89, 9.563, 23.211], [4.529, 8.982, 17.752], [9.777, 4.411, 20.036], [1.636, 6.058, 23.213], [6.795, 9.97, 18.225], [0.312, 9.793, 19.301], [7.354, 1.003, 13.439], [8.057, 4.566, 18.241], [4.597, 7.145, 13.981], [1.355, 6.446, 12.138], [0.127, 2.771, 13.858], [5.289, 5.368, 17.365], [9.298, 8.061, 15.182], [7.495, 0.296, 15.931], [3.504, 10.538, 13.69], [4.952, 1.304, 14.909], [1.381, 3.788, 16.507], [7.568, 4.908, 12.38], [6.567, 3.375, 15.444], [3.936, 3.761, 15.284], [2.328, 1.627, 17.199], [1.256, 6.448, 19.682]]}, "notes_on_the_results": {"known_limit": "Where our DFT code holds a lanthanide's 4f shell in the core, it uses pslibrary's PAW files with an added f projector. That projector was set by agreement with VASP, so a repeat in VASP isn't wholly independent. "}, "run_times": ["melt and quench of 2 cells with the learned potential PET-MAD, 64 runs (160 atoms): 2,003 to 4,885 s each on 4 vCPUs (AMD EPYC, Intel Xeon).", "r²SCAN relaxation in our DFT code, 125 runs (160 atoms): 117 to 984 s each on 16 vCPUs (AMD EPYC, Intel Xeon).", "HSE06 single point in our DFT code, 4 runs (160 atoms): 508 to 634 s each on 16 vCPUs (AMD EPYC)."]}